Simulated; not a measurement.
{"formula": "CaSnSiO5", "space_group": "C2/c", "property": "relaxed structure and ground state", "method": {"name": "PBE0", "program": "dft", "in_general": "The crystal is relaxed with density functional theory in a plane-wave PAW code, using PBE0, a hybrid functional with a quarter of exact exchange, with spin. DFT starts from a learned potential's guess (PET-MAD or PET-OMat) where that lies near the starting structure, and from the starting structure too where the guess goes far. A few collinear magnetic orders are tried wherever a moment survives, and the relaxation keeps the starting symmetry unless such an order lowers it. All this is at 0 K, for perfectly ordered crystals, without zero-point energy, spin–orbit coupling, a Hubbard U or long-range dispersion forces. Here r²SCAN relaxes each crystal first and searches its magnetic orders. PBE0 then relaxes it again on a coarser k-mesh, and its energy is corrected to the usual mesh by the change that r²SCAN shows between the two. In HSE06, where we tested it, that leaves an error of about 2 meV per atom in an insulator, and up to 20 in a metal. Where both functionals give a crystal no moments and a gap of over 0.15 eV, and r²SCAN shows that the coarser mesh displaces its structure, that is corrected in the same way."}, "values": {"volume_Å3_per_atom": 12.28, "density_g_per_cm3": 4.51, "formation_energy_eV_per_atom": -2.603, "band_gap_eV": 6.1, "least_direct_gap_eV": 6.21, "magnetic_order": "none"}, "structure": {"cell": {"a": 6.717, "b": 8.883, "c": 7.192, "beta": 113.69}, "sites": [["Ca", "4e", 0, 0.3359, 0.25], ["Sn", "4a", 0, 0, 0], ["Si", "4e", 0, 0.6808, 0.25], ["O", "4e", 0, 0.0862, 0.25], ["O", "8f", 0.107, 0.2135, 0.6271], ["O", "8f", 0.1761, 0.4343, 0.9098]], "relaxed_in": "PBE0", "starting_structure": "a measured one from the Crystallography Open Database", "before_relaxation": {"space_group": "C2/c", "cell": {"a": 6.668, "b": 8.89, "c": 7.152, "beta": 113.36}, "sites": [["Ca", "4e", 0, 0.3372, 0.25], ["Sn", "4a", 0, 0, 0], ["Si", "4e", 0, 0.6815, 0.25], ["O", "4e", 0, 0.087, 0.25], ["O", "8f", 0.112, 0.2116, 0.63], ["O", "8f", 0.176, 0.4321, 0.9147]]}}, "measured": ["Measured at an unlisted temperature: a = 6.668 Å, b = 8.890 Å, c = 7.152 Å and β = 113.36° (Rath et al., American Mineralogist 88, 293, 2003; COD 9002892). The relaxed volume is 1.0% larger. In the measured cell, the relaxed fractional coordinates put every atom within 0.04 Å of its measured place."], "notes_on_the_results": {"notes": ["Relaxed CaSnSiO₅: space group C2/c, 16 atoms in the primitive cell, 12.28 Å³ per atom, 4.51 g/cm³", "Neighbours: Ca has 7 O at 2.22 to 2.74 Å [2 more O at 3.24 Å]. Sn has 6 O (2 at 1.95, 2 at 2.09 and 2 at 2.10 Å) [SnO₆ octahedron, angles 85 to 95°]. Si has 4 O (2 at 1.63 and 2 at 1.64 Å) [SiO₄ tetrahedron, angles 103 to 113°]. O1 has 2 Sn at 1.95 Å (134° apart) and 1 Ca at 2.22 Å. O2 has 1 Si at 1.64 Å, 1 Sn at 2.10 Å (Si–O–Sn 127°) and 2 Ca at 2.46 and 2.74 Å. O3 has 1 Si at 1.63 Å, 1 Sn at 2.09 Å (Si–O–Sn 140°) and 1 Ca at 2.41 Å. The shortest Ca–Si distance is 3.06 Å, Sn–Si 3.36 Å, Ca–Sn 3.43 Å and Sn–Sn 3.60 Å.", "Formation energy: −2.603 eV per atom, from fcc Ca (space group Fm-3m), grey Sn (space group Fd-3m), Si (space group Fd-3m) and O₂ molecules.", "Magnetism: no moments.", "r²SCAN had relaxed the crystal to 12.25 Å³ per atom.", "Band gap (PBE0): 6.10 eV, indirect, from the zone-boundary point k = (0.5, 0.5, 0) to Γ. The least direct gap is 6.21 eV, at Γ. On this structure r²SCAN's gap is 4.27 eV, and its least direct gap is 4.35 eV. Here k is in the reciprocal axes of the conventional cell."]}, "run_times": {"this_calculation": ["r²SCAN single point, 2 runs (16 atoms): 4 s (18 k-points) and 13 s (48 k-points, spin-polarised) on 4 vCPUs (AMD EPYC).", "r²SCAN single point, 2 runs (16 atoms, 245 k-points): 12 s each on 16 vCPUs.", "r²SCAN relaxation (16 atoms, 48 k-points, 5 steps): 9 s on 16 vCPUs (AMD EPYC).", "PBE0 relaxation (16 atoms, 18 k-points, 5 steps): 19 s on 16 vCPUs (AMD EPYC).", "r²SCAN single point with band energies (16 atoms, 48 k-points, bands at 108 k-points): 10 s on 16 vCPUs (Intel Xeon).", "r²SCAN single point with band energies (16 atoms, 48 k-points, bands at 13 k-points): 6 s on 4 vCPUs (AMD EPYC).", "PBE0 single point with band energies (16 atoms, 30 k-points, bands at 1 k-point): 15 s on 16 vCPUs (AMD EPYC).", "Together these used 22 vCPU-minutes."]}}